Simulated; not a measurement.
{"formula": "C4H7AgN2O3", "space_group": "C222_1", "property": "orbital make-up of the electronic states", "method": {"name": "r²SCAN+rVV10, with Löwdin's projections of the states", "program": "our DFT code", "known_error": "In our tests on 61 crystals, our DFT code and VASP agreed within 0.05 eV on a centre and 1 point on a share nine times in ten, but another choice of orbitals often changes a share by 10 to 60% of itself, and typically moves a centre by 0.1 eV, or by 0.3 for an early metal's d and 0.7 for a metal's p."}, "notes": ["Our DFT code projects the states on free atoms' orbitals, made orthogonal by Löwdin's method, and our own script averages over energy, so counts and shares are approximate.", "A shell's centre is the mean energy of the middle 80% of its filled states, over all its element's atoms, and its marks are the means around their 10% and 90% points. Its count includes its share of the bonds, so a formally empty shell has one too.", "What a shell has below the lowest energy that is counted, as in the 2s bands of N, O and F, is left out, so its count can be short.", "Energies are from the valence-band top, and states are counted down to −12 eV. A shell may have gaps between its marks, so its centre is a mean and needn't be a level. Weight in a distant band can pull a mark far out, and the centre too.", "The shares of the highest filled and the lowest empty state are means over any states that are degenerate with them. Those within 0.3 eV can differ, since a flatter band nearby can outweigh that state.", "The remaining notes are on the crystal's structure and ground state.", "r²SCAN+rVV10 puts Cu's and Ag's filled d levels too high, so such a compound's gap is typically 0.6 to 1.1 eV too narrow, and can close."], "caution": "Some of these results are doubtful; see the notes after them.", "values": {"filled_shells": {"Ag 4d": {"electrons_per_atom": 9.8, "centre_eV": -2.2, "lower_mark_eV": -3.6, "upper_mark_eV": -1.0}, "C 2p": {"electrons_per_atom": 2.2, "centre_eV": -5.9, "lower_mark_eV": -8.9, "upper_mark_eV": -3.0}, "O 2p": {"electrons_per_atom": 4.7, "centre_eV": -3.63, "lower_mark_eV": -7.5, "upper_mark_eV": -1.1}, "N 2p": {"electrons_per_atom": 4.0, "centre_eV": -5.72, "lower_mark_eV": -9.3, "upper_mark_eV": -1.6}, "H 1s": {"electrons_per_atom": 0.5, "centre_eV": -6.52, "lower_mark_eV": -9.4, "upper_mark_eV": -3.7}}, "shares_within_0.3_eV_of_the_valence_band_top_percent": {"Ag 4d": 43, "O 2p": 21, "N 2p": 14, "C 2p": 3, "H 1s": 1, "the rest": 18}, "shares_within_0.3_eV_of_the_conduction_band_bottom_percent": {"C 2p": 11, "O 2p": 11, "H 1s": 7, "Ag 4d": 7, "N 2p": 5, "the rest": 59}, "shares_of_the_highest_filled_state_percent": {"Ag 4d": 41, "O 2p": 15, "N 2p": 15, "C 2p": 5, "H 1s": 1, "the rest": 22}, "shares_of_the_lowest_empty_state_percent": {"O 2p": 11, "C 2p": 9, "H 1s": 9, "Ag 4d": 7, "N 2p": 5, "the rest": 59}}, "structure": {"cell": {"a": 7.411, "b": 7.745, "c": 21.034}, "sites": [["Ag", "8c", 0.1105, 0.038, 0.4276], ["C", "8c", 0.0059, 0.4245, 0.5746], ["C", "8c", 0.1918, 0.4244, 0.7036], ["C", "8c", 0.195, 0.4975, 0.5868], ["C", "8c", 0.2211, 0.4367, 0.3459], ["O", "8c", 0.0136, 0.2946, 0.9592], ["O", "8c", 0.1214, 0.5148, 0.9012], ["O", "8c", 0.1294, 0.2814, 0.6884], ["N", "8c", 0.162, 0.1242, 0.0695], ["N", "8c", 0.233, 0.4667, 0.7633], ["H", "8c", 0.1232, 0.3339, 0.3365], ["H", "8c", 0.144, 0.1197, 0.8407], ["H", "8c", 0.1698, 0.2309, 0.098], ["H", "8c", 0.1807, 0.1735, 0.025], ["H", "8c", 0.2048, 0.3892, 0.4442], ["H", "8c", 0.19, 0.39, 0.7991], ["H", "8c", 0.2162, 0.0852, 0.7247]], "relaxed_in": "r²SCAN+rVV10", "starting_structure": "a measured one from the Crystallography Open Database"}, "ground_state": {"method": "r²SCAN+rVV10", "program": "our DFT code", "energy_above_hull_meV_per_atom": 153, "magnetic_order": "none"}, "notes_on_the_results": {"notes": ["The rest of the states lies in shells that aren't named, such as most elements' outer s, or in no orbital, as between the atoms. At the conduction-band bottom it is so large that the named shells are a poor description. Most metals' empty p shells aren't projected on, so their neighbours' counts and shares take in part of that weight.", "The remaining notes are on the crystal's structure and ground state.", "Its volume ends 6% smaller than in the measured structure from which it began. The calculation leaves out thermal and zero-point expansion."]}, "run_times": {"this_property": ["Our DFT code, r²SCAN+rVV10 single point with density of states (68 atoms, 75 k-points, 363-point k-mesh for the density of states): 3.5 min on 16 vCPUs (AMD EPYC)."]}}